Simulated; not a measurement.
{"film": "amorphous Ga–Zn oxide (Ga:Zn = 1:2)", "defect": "an oxygen vacancy", "method": "Plane-wave PAW DFT in VASP 6.6.1, with the potentials In_d, Ga_d_GW, Zn, O and H, at 450 eV, in a periodic amorphous cell of about 72 metal atoms, made self-consistent at the one k-point (¼, ¼, ¼). Each run begins with a rough one in PBEsol, which in a charged cell gives a BRMIX warning, as it starts from neutral atoms. Every run is a single point at a structure that r²SCAN relaxed in our DFT code, in a cell that a learned potential had quenched. A defect's structure is a minimum from a search about one site. It needn't be the lowest there, nor its charge the stable one. The cell has one defect for about 100 O, and a uniform background cancels any charge. Its O are matched to the perfect film's by the least movement, which also names any vacant site, and a distance from the defect is from the nearest of that site and its H. The O K edge is the absorption of X-rays by one O's 1s electron, in the dipole approximation, as the mean of three polarisations. The cell is made self-consistent, without spin, with a whole 1s electron or half of one taken from that O and from the cell, in the meta-GGA r²SCAN or LAK. With that density held, the empty levels are found at four special k-points. A line's energy is its level, plus the cost in total energy of the whole hole in the same functional, plus one constant for each method, which puts crystalline ZnO's highest peak at 537.6 eV, the median of seven published spectra, which span 1.1 eV. Lines are Gaussians, 1 eV wide at half height, and there are no vibrations or excitations of a second electron. Everything is for 528 to 548 eV. The edge is where the cross-section first reaches 0.25 Mb, the mean energy is weighted by it, and a peak is a maximum that stands out by 3% of the highest. An initial-state shift is the depth of r²SCAN's 1s level with no hole, less the mean in the perfect cell. For that, the levels of the half of the atoms that lie furthest from the defect are aligned with the perfect cell's. The O is the hydroxyl's, or at a vacancy the one within 4 Å whose level the vacancy changes most, up or down. It's compared with the O at the same site of the perfect film. A film's spectrum would be the mean over all its O. In, Ga and Zn count as bonded to O within 2.65, 2.35 and 2.5 Å, and to H within 2.45, 2.2 and 2.25, and H to O within 1.3.", "film's_making": "The film is modelled by 7 cubic, periodic and stoichiometric cells of 156 atoms, with no surface and no hydrogen of their own. A learned potential cooled each from a melt, at 30 K/ps from 1,900 to 700 K, at no pressure. Most compositions were cooled more slowly, but those like this one then tend to crystallise. 1 more of this film's cells was dropped for beginning to crystallise. r²SCAN relaxed the cells to zero pressure, though a cube keeps a shear stress of about 1 GPa, and aged them: it put a vacancy (neutral, and +2) or a proton at each O, or a hydride beside each metal atom, relaxed, undid that and relaxed again, and kept any form that was over 0.04 eV lower with no O–O or metal–metal bond. A wider search can still find lower ones. A sputtered or ALD film isn't made so, and its structure may differ.", "known_errors": "At three sites in r²SCAN with a whole hole, a 3×3×3 mesh in place of the four k-points changed the cross-section by 1% on average, and moved the edge and peaks by at most 0.1 eV, though a faint peak can come or go. No larger cell was tried, and no second code has repeated a spectrum.", "lab_check": "Six measured peaks of crystalline β-Ga₂O₃, In₂O₃ and Mg(OH)₂ were compared with our nearest ones. On the scale that we had fixed beforehand, from the highest peaks of ZnO and MgO, r²SCAN's with a whole hole were 1.0 eV off on average, or 30% of the peaks' spacing, which misses our bar of 15%. That matched different peaks of MgO, so after seeing the spectra we set the scale here on ZnO alone. On it the miss is 0.5 eV (15%) with a whole hole in either functional, which is no fresh test. Half a hole does as well on the oxides, but gives no separate first peak in the hydroxide. The heights weren't checked, and we found no measured spectrum of a film like these or of a defect.", "series": "O K edges: oxygen vacancies in amorphous Ga–Zn oxide (Ga:Zn = 1:2)", "cell": {"name": "cell 3, site 124", "atoms_with_no_defect": "Ga24 Zn48 O84", "side_Å": 12.61, "film's_density_g/cm³": 5.14}, "charge": "0", "metals_about_the_vacant_site_in_the_perfect_film": "GaZn3", "atoms_within_4_Å_of_the_defect_or_described_below,_by_their_numbers_in_this_cell,_xyz_in_Å": "the vacant site: 0.00 0.00 0.00; Ga 17: -0.37 -0.77 -1.14; Zn 34: -1.78 -0.23 0.81; O 111: 1.41 -0.17 -1.44; O 124: 0.69 1.81 1.11; Zn 43: 2.13 1.05 -0.03; Zn 24: 0.24 0.52 2.41; O 74: 0.21 -2.69 -1.02; O 149: -1.15 -0.87 2.56; O 137: -1.14 -0.60 -2.90; O 76: -2.40 1.70 1.58; O 97: -0.08 1.94 -2.74; Ga 14: 1.34 0.84 -3.01; Zn 52: -2.40 2.69 -0.17; O 90: -2.85 1.48 -1.66; O 122: 2.68 -2.34 0.65; Ga 11: 0.79 3.51 0.42; Ga 21: 1.99 -3.04 -0.87; O 110: -3.65 -0.84 0.49; O 93: 2.34 3.06 -0.54; O 128: 3.87 0.37 0.42; O 133: 1.72 0.01 3.56", "about_this_form": ["The film doesn't go back once this defect is undone, so its changes include a lasting rearrangement."], "O": "atom 111", "is": "the most changed O within 4 Å", "neighbours_(and_how_many_O_each_metal_has)": "Ga at 1.86 Å (4 O), Ga at 1.91 Å (3 O), Zn at 1.99 Å (4 O)", "from_the_defect_Å": 2.02, "in_the_perfect_film": "Ga at 1.89 Å (4 O), Ga at 1.92 Å (4 O), Zn at 2.04 Å (4 O), Zn at 2.06 Å (4 O)", "moved_from_there_Å": 0.74, "initial-state_shift_in_r²SCAN_eV": -0.21, "of_which_the_change_from_the_perfect_film_eV": -0.95, "absorption_in_the_perfect_film": {"cross-section_in_Mb_at_every_0.5_eV_from_528_eV": {"r²SCAN, whole hole": "0.00 0.00 0.00 0.00 0.00 0.00 0.00 0.01 0.03 0.08 0.19 0.38 0.61 0.78 0.97 1.28 1.47 1.39 1.30 1.23 1.18 1.01 0.77 0.61 0.48 0.39 0.35 0.35 0.35 0.37 0.37 0.34 0.34 0.35 0.33 0.30 0.29 0.30 0.32 0.31 0.30", "r²SCAN, half a hole": "0.00 0.00 0.00 0.00 0.00 0.00 0.00 0.02 0.06 0.12 0.22 0.34 0.45 0.55 0.75 1.02 1.20 1.31 1.40 1.55 1.68 1.51 1.24 0.96 0.70 0.57 0.51 0.49 0.50 0.49 0.45 0.43 0.45 0.43 0.39 0.35 0.35 0.37 0.36 0.34 0.36", "LAK, whole hole": "0.00 0.00 0.00 0.00 0.00 0.00 0.00 0.01 0.03 0.09 0.22 0.40 0.58 0.74 0.96 1.31 1.47 1.36 1.24 1.14 1.09 0.94 0.73 0.60 0.46 0.37 0.34 0.34 0.34 0.36 0.35 0.33 0.33 0.33 0.32 0.30 0.28 0.30 0.32 0.30 0.30"}, "peaks_in_eV_(and_Mb)": {"r²SCAN, whole hole": "536.0 (1.47)", "r²SCAN, half a hole": "537.9 (1.68)", "LAK, whole hole": "536.0 (1.47)"}, "edge_eV": {"r²SCAN, whole hole": 533.16, "r²SCAN, half a hole": 533.14, "LAK, whole hole": 533.09}, "mean_energy_eV": {"r²SCAN, whole hole": 538.68, "r²SCAN, half a hole": 539.13, "LAK, whole hole": 538.65}}, "absorption_with_the_defect": {"cross-section_in_Mb_at_every_0.5_eV_from_528_eV": {"r²SCAN, whole hole": "0.00 0.00 0.00 0.00 0.00 0.00 0.02 0.05 0.13 0.25 0.45 0.68 0.91 1.13 1.17 1.06 0.95 0.97 0.96 0.85 0.74 0.71 0.72 0.68 0.56 0.51 0.50 0.47 0.41 0.35 0.29 0.27 0.28 0.27 0.29 0.33 0.33 0.30 0.28 0.29 0.33", "r²SCAN, half a hole": "0.00 0.00 0.00 0.00 0.00 0.02 0.05 0.09 0.16 0.26 0.40 0.57 0.81 1.03 1.04 0.96 1.02 1.15 1.18 1.07 1.00 1.03 1.02 0.88 0.74 0.71 0.70 0.63 0.53 0.43 0.38 0.36 0.34 0.34 0.38 0.38 0.35 0.32 0.32 0.34 0.37", "LAK, whole hole": "0.00 0.00 0.00 0.00 0.00 0.00 0.02 0.07 0.14 0.26 0.46 0.68 0.91 1.11 1.10 1.01 0.94 0.97 0.95 0.84 0.72 0.67 0.66 0.62 0.53 0.49 0.48 0.46 0.41 0.34 0.28 0.28 0.28 0.27 0.28 0.33 0.32 0.29 0.28 0.29 0.33"}, "peaks_in_eV_(and_Mb)": {"r²SCAN, whole hole": "534.8 (1.18), 536.7 (0.98), 545.7 (0.34)", "r²SCAN, half a hole": "534.7 (1.06), 536.8 (1.18), 538.7 (1.04), 545.2 (0.39)", "LAK, whole hole": "534.7 (1.13), 545.7 (0.33)"}, "edge_eV": {"r²SCAN, whole hole": 532.51, "r²SCAN, half a hole": 532.46, "LAK, whole hole": 532.47}, "mean_energy_eV": {"r²SCAN, whole hole": 538.41, "r²SCAN, half a hole": 538.75, "LAK, whole hole": 538.39}}, "change_from_the_perfect_film_eV": {"edge": {"r²SCAN, whole hole": -0.65, "r²SCAN, half a hole": -0.68, "LAK, whole hole": -0.62}, "mean energy": {"r²SCAN, whole hole": -0.27, "r²SCAN, half a hole": -0.39, "LAK, whole hole": -0.26}}, "run_times": ["r²SCAN ground state, with core levels and field gradients, in VASP, 2 runs (155 to 156 atoms): 352 to 485 s each on 16 vCPUs (AMD EPYC, Intel Xeon).", "r²SCAN single point with a core hole, and its absorption at that density, in VASP, 2 runs (155 to 156 atoms): 1,605 to 1,873 s each on 16 vCPUs (AMD EPYC, Intel Xeon).", "r²SCAN single point with half a core hole, and its absorption at that density, in VASP, 2 runs (155 to 156 atoms): 1,165 to 1,604 s each on 16 vCPUs (Intel Xeon).", "LAK single point with a core hole, and its absorption at that density, in VASP, 2 runs (155 to 156 atoms): 1,262 to 1,859 s each on 16 vCPUs (AMD EPYC, Intel Xeon).", "LAK ground state, with core levels and field gradients, in VASP, 2 runs (155 to 156 atoms): 508 to 611 s each on 16 vCPUs (Intel Xeon)."]}